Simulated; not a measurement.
{"formula": "RbTmP4O12", "space_group": "P2_1/c", "property": "effective masses", "method": {"name": "r²SCAN without spin–orbit coupling or phonons, as the bare bands' conductivity masses, averaged over each edge's carriers at 300 K", "program": "Our DFT code and BoltzTraP2 26.3.1"}, "notes": ["A carrier's mass is the harmonic mean over directions.", "The distance to the next band is the least at one k-point, among the states within 0.1 eV of the edge.", "A density-of-states mass gives the effective density of states at 300 K, and can lie under the conductivity mass where a band isn't parabolic.", "Real 4f levels, which are left out, can lie within the gap, and then take the place of a band edge.", "Values are capped at 50 mₑ. A heavier mass is only rough, and the interpolation's noise can make it far too light.", "Coordinates of k are in the reciprocal axes of the conventional cell.", "The remaining notes are on the crystal's structure and ground state.", "Tm is calculated as trivalent, with its 4f electrons held in the core, so their moment and levels are left out. Its PAW file is pslibrary's, regenerated with an added f projector that was set by agreement with VASP.", "Tm's empty 4f level may really lie below the conduction band, and narrow the gap.", "The gap in r²SCAN is usually too narrow, unless a real 4f level lies inside it."], "caution": "Some of these results are doubtful; see the notes after them.", "structure": {"cell": {"a": 10.199, "b": 8.793, "c": 12.685, "beta": 124.13}, "sites": [["Rb", "4e", 0.2331, 0.0629, 0.0428], ["Tm", "4e", 0.3158, 0.7278, 0.8176], ["P", "4e", 0.0248, 0.0241, 0.2802], ["P", "4e", 0.1985, 0.6128, 0.0247], ["P", "4e", 0.3272, 0.1708, 0.3685], ["P", "4e", 0.3906, 0.0919, 0.7424], ["O", "4e", 0.0364, 0.5508, 0.9011], ["O", "4e", 0.0737, 0.5868, 0.7191], ["O", "4e", 0.1349, 0.5933, 0.3016], ["O", "4e", 0.1555, 0.1571, 0.3455], ["O", "4e", 0.1634, 0.7146, 0.0997], ["O", "4e", 0.269, 0.0469, 0.5967], ["O", "4e", 0.2807, 0.2102, 0.756], ["O", "4e", 0.2973, 0.6727, 0.9818], ["O", "4e", 0.3719, 0.0256, 0.3367], ["O", "4e", 0.4249, 0.5427, 0.325], ["O", "4e", 0.4317, 0.2437, 0.4949], ["O", "4e", 0.4745, 0.6773, 0.7429]], "relaxed_in": "r²SCAN", "starting_structure": "a calculated one from the Materials Project"}, "values": {"electron_mass_mₑ": 0.53, "electron_masses_by_direction_mₑ": {"at 14° from the normal to the ab plane": 0.51, "along b": 0.53, "at 14° from a": 0.55}, "electron_density_of_states_mass_mₑ": 0.52, "effective_density_of_conduction_states_at_300_K_per_cm3": 9.4e+18, "conduction_bottom_at": "Γ", "distance_to_the_next_conduction_band_eV": 0.92, "hole_mass_mₑ": 34, "hole_masses_by_direction_mₑ": {"at 3° from a": 20, "along b": 35, "at 3° from the normal to the ab plane": "over 50"}, "hole_density_of_states_mass_mₑ": 18, "effective_density_of_valence_states_at_300_K_per_cm3": 1.9e+21, "valence_top_at": "near k = (0.2, 0.11, 0.27)", "distance_to_the_next_valence_band_eV": 0.0}, "ground_state": {"method": "r²SCAN", "program": "our DFT code", "energy_above_hull_meV_per_atom": 0, "magnetic_order_without_4f_moments": "none"}, "notes_on_the_results": {"notes": ["Holes, whose edge lies at a point near k = (0.2, 0.11, 0.27): 20.3 mₑ at 3° from a, 35.2 along b and 83 at 3° from the normal to the ab plane, with a harmonic mean of 33.5. Their density-of-states mass, with all bands and valleys, is 17.7 mₑ. At the edge's own wavevector, the next band lies 0.05 eV lower. Among the states within 0.1 eV of the edge, that vertical distance falls to zero.", "A check of the slopes at some points suggests that the interpolation makes the holes about 9% too heavy."], "on_the_method": {"known_error": "We have no test on bands as narrow as its holes', whose masses depend strongly on the functional, and whose real carriers often hop as small polarons."}}, "run_times": {"this_property": ["Our DFT code, r²SCAN single point with band energies, 6 runs (72 atoms, 18 k-points): from 14 s (bands at 1 k-point) to 3.2 min (bands at 320 k-points) on 16 vCPUs (AMD EPYC), summing to 10 min.", "BoltzTraP2, band interpolation and Boltzmann transport (72 atoms, 17 bands, 223 irreducible k-points): 5 s on 4 vCPUs (AMD EPYC).", "Together these used 2.7 vCPU-hours."]}}